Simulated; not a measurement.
{"formula": "AgMg2InS4", "space_group": "I-42m", "property": "surface energy and band edges", "of": {"face": "(0 0 1)", "terminations": ["half a plane of AgIn, with 2 S at 1.46 Å beneath it as cut", "half a plane of AgIn, with 2 S at 1.46 Å beneath it as cut"]}, "method": {"name": "r²SCAN on a slab, with HSE06 for the band edges that are marked so", "program": "dft", "known_error": "In our tests on ten faces, ionisation energies were on average 0.4 eV off in HSE06 and 0.8 in r²SCAN, and up to 1.1 and 1.7 too low (MgO), and seven faces' affinities 0.3 and 0.4 eV off on average, and up to 0.9 and 1.2; the surface energy is untested."}, "notes": ["Those differ slightly, which adds to the error of any difference between the runs, and can by itself fail a check.", "The band edges are the crystal's own, and leave out the face's states in the gap, which either side may hold.", "The cut leaves half of one plane on each side, and a face that ends in a whole plane can have very different values.", "The cut breaks 6.0 Ag–S (2.57 Å) and 6.0 In–S (2.47 Å) bonds per nm², for the two new faces together.", "The slab's two sides end in the same planes, but their atoms may lie differently, so its energy and stress are their means, and any pair of numbers has one for each.", "The slab is bare and stoichiometric. A learned potential (PET-OMat) chose its cut and starting positions, from which r²SCAN relaxed it, with its middle held. A reconstruction may have been missed.", "The remaining notes are on the crystal's structure and ground state.", "r²SCAN puts Cu's and Ag's filled d levels too high, so such a compound's gap is typically 0.6 to 1.1 eV too narrow, and can close."], "caution": "Some of these results are doubtful; see the notes after them.", "values": {"mean_surface_energy_J_per_m2": 0.84, "ionisation_energy_eV": [7.04, 5.61], "electron_affinity_eV": [4.82, 3.39], "ionisation_energy_hse06_eV": [7.5, 5.99], "electron_affinity_hse06_eV": [4.68, 3.18], "filled_surface_states_above_valence_top_eV": 0.66, "empty_surface_states_below_conduction_bottom_eV": 0.34, "mean_tensile_surface_stress_averaged_over_directions_N_per_m": 0.0, "outer_atoms_move_out_from_slab_middle_A": [{"Ag": -1.16, "In": -2.05}, {"Ag": -1.05, "In": 0.6}]}, "structure": {"cell": {"a": 5.797, "c": 11.238}, "sites": [["Ag", "2a", 0, 0, 0], ["Mg", "4d", 0, 0.5, 0.25], ["In", "2b", 0, 0, 0.5], ["S", "8i", 0.2429, 0.2429, 0.3698]], "relaxed_in": "r²SCAN", "starting_structure": "a calculated one from the Alexandria database", "slab": {"atoms": 64, "thickness_A": 22.5, "surface_cell": {"a": 8.2, "b": 8.2, "gamma": 90.0}}}, "ground_state": {"method": "r²SCAN", "program": "dft", "energy_above_hull_meV_per_atom": 15, "magnetic_order": "none"}, "notes_on_the_results": {"notes": ["Relaxing forms new S–S bonds of 2.13 Å.", "It moves In atoms by up to 2.0 Å, so the values are of a face that has rearranged, and may no longer end as it was cut.", "Another cut of this face gives 0.95 J/m².", "Another cut of this face, which the learned potential puts about as low or lower, wasn't calculated to the end or failed a check."]}, "run_times": {"this_property": ["The learned potential PET-OMat, first guess at the structure, which DFT may not use (8 atoms): 7 s on 4 vCPUs (AMD EPYC).", "The learned potential PET-OMat, screening and relaxations of candidate slabs, 3 runs (at most 128 atoms): from 48 s (1 face) to 4.1 min (13 faces) on 16 vCPUs, summing to 6.2 min.", "r²SCAN single point, 8 runs: from 15 s (40 atoms, 9 k-points, cell with vacuum) to 66 s (64 atoms, 49 k-points, cell with vacuum) on 16 vCPUs (AMD EPYC), summing to 4.8 min.", "r²SCAN single point, 12 runs: from 7 s (8 atoms, 54 k-points) to 64 s (8 atoms, 1,200 k-points) on 4 vCPUs (AMD EPYC), summing to 5.4 min.", "r²SCAN relaxation in a fixed cell, 6 runs (cell with vacuum): from 11 s (24 atoms, 9 k-points, 4 steps) to 52 s (64 atoms, 6 k-points, 5 steps) on 16 vCPUs (AMD EPYC), summing to 2.7 min.", "r²SCAN single point with band energies, 3 runs (cell with vacuum): from 34 s (32 atoms, 16 k-points, bands at 28 k-points) to 87 s (64 atoms, 8 k-points, bands at 18 k-points) on 16 vCPUs (AMD EPYC), summing to 2.7 min.", "r²SCAN single point with band energies (8 atoms, 75 k-points, bands at 1 k-point): 5 s on 4 vCPUs (AMD EPYC).", "HSE06 single point (8 atoms, 75 k-points): 21 s on 16 vCPUs (Intel Xeon).", "HSE06 single point, 4 runs (cell with vacuum): from 2.2 min (24 atoms, 4 k-points) to 35 min (48 atoms, 3 k-points) on 16 vCPUs (AMD EPYC), summing to 56 min.", "r²SCAN relaxation in a fixed cell, 2 runs (4 k-points, cell with vacuum, 7 steps): 2.6 min (48 atoms) and 4.0 min (64 atoms) on 16 vCPUs (AMD EPYC).", "r²SCAN single point, 2 runs (9 k-points, cell with vacuum): 51 s (64 atoms) and 61 s (48 atoms) on 16 vCPUs (AMD EPYC).", "r²SCAN single point (48 atoms, 4 k-points, cell with vacuum): 58 s on 4 vCPUs (AMD EPYC).", "r²SCAN single point with band energies (64 atoms, 9 k-points, bands at 16 k-points, cell with vacuum): 4.5 min on 16 vCPUs (AMD EPYC).", "Together these used 23 vCPU-hours.", "These runs were for 5 cuts of its faces together."]}}